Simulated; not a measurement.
{"series": "β-Hydride elimination from iPr in M(iPr)2, in the gas", "what_changes": "the central atom, M", "about": "These values are gathered from the members' own records, and the series may have further members that aren't given here. A pair of members is compared in the methods that have both. The methods disagree on it if two put it in opposite orders, each by more than any stated margin, and it's otherwise too close to tell if one is within that margin. Signs are counted likewise. A percentage is null where the mean size is within the margin. Agreement between methods doesn't show that they're right.", "quantities": [{"quantity": "the reaction's enthalpy at 298 K, in kJ/mol", "methods_and_checks": ["Single points, in Gaussian bases, on PBE0-D3(BJ) structures, with shared vibrational and spin–orbit terms. CCSD(T) is in a triple-zeta basis, with MP2's correction to quadruple zeta. A member may never have been made. The check that follows covers only the members that are marked as within it. On 16 measured enthalpies of reductive elimination (of H2, CH4, SiH4 or a halogen, mostly from groups 13 and 14), ωB97M-V is off by a mean of 11 kJ/mol (3.7%), and passes the marks that were set beforehand."], "members": [{"member": "Mg(iPr)2", "ωB97M-V": 70.0, "PBE0-D3(BJ)": 83.8, "r²SCAN-D4": 74.1, "ωB97M(2)": 73.5, "CCSD(T)": 72.6}, {"member": "Zn(iPr)2", "ωB97M-V": 79.0, "PBE0-D3(BJ)": 92.6, "r²SCAN-D4": 85.7, "ωB97M(2)": 85.4, "CCSD(T)": 89.6}, {"member": "Se(iPr)2", "ωB97M-V": 87.6, "PBE0-D3(BJ)": 98.1, "r²SCAN-D4": 90.3, "ωB97M(2)": 92.1, "CCSD(T)": 88.8}, {"member": "Te(iPr)2", "ωB97M-V": 88.6, "PBE0-D3(BJ)": 99.8, "r²SCAN-D4": 91.4, "ωB97M(2)": 93.6, "CCSD(T)": 91.6}], "agreement": {"margin": 4.0, "all methods": {"on_each_member's_sign": {"agree": 4, "disagree": 0}, "on_each_pair's_order": {"agree": 3, "disagree": 0, "too_close_to_tell": 3}}, "PBE0-D3(BJ) against ωB97M-V": {"on_each_member's_sign": {"agree": 4, "disagree": 0}, "on_each_pair's_order": {"agree": 5, "disagree": 0, "too_close_to_tell": 1}, "mean_difference": 12.3, "mean_absolute_difference_as_percent_of_the_mean_size": 15.1, "mean_absolute_difference_in_changes_between_members_as_percent_of_their_mean_size": 19.1}, "r²SCAN-D4 against ωB97M-V": {"on_each_member's_sign": {"agree": 4, "disagree": 0}, "on_each_pair's_order": {"agree": 5, "disagree": 0, "too_close_to_tell": 1}, "mean_difference": 4.08, "mean_absolute_difference_as_percent_of_the_mean_size": 5.0, "mean_absolute_difference_in_changes_between_members_as_percent_of_their_mean_size": 20.7}, "ωB97M(2) against ωB97M-V": {"on_each_member's_sign": {"agree": 4, "disagree": 0}, "on_each_pair's_order": {"agree": 5, "disagree": 0, "too_close_to_tell": 1}, "mean_difference": 4.85, "mean_absolute_difference_as_percent_of_the_mean_size": 6.0, "mean_absolute_difference_in_changes_between_members_as_percent_of_their_mean_size": 14.3}, "CCSD(T) against ωB97M-V": {"on_each_member's_sign": {"agree": 4, "disagree": 0}, "on_each_pair's_order": {"agree": 3, "disagree": 0, "too_close_to_tell": 3}, "mean_difference": 4.35, "mean_absolute_difference_as_percent_of_the_mean_size": 5.4, "mean_absolute_difference_in_changes_between_members_as_percent_of_their_mean_size": 44.4}}}, {"quantity": "the saddle point's enthalpy over the separate reactants at 298 K, in kJ/mol", "methods_and_checks": ["Single points, in Gaussian bases, on PBE0-D3(BJ) structures, with shared vibrational and spin–orbit terms. CCSD(T) is in a triple-zeta basis, with MP2's correction to quadruple zeta. A member may never have been made. The check that follows covers only the members that are marked as within it. A check on 9 measured activation energies (of β-hydride elimination from alkyls of B, Al and Ga, and of the decay of SiH4, Si2H6 and GeH4) missed its marks, as only 5 gave a saddle in PBE0. With ωB97M-V added for such saddles, 9 of the same cases give one, and ωB97M-V is off by a mean of 10 kJ/mol (6.3%), and most on Si2H6, whose saddle lies under its products. Its changes between like molecules are 83% off, and too few are clear for a verdict."], "members": [{"member": "Mg(iPr)2", "ωB97M-V": 132.5, "PBE0-D3(BJ)": 124.1, "r²SCAN-D4": 109.2, "ωB97M(2)": 139.0, "CCSD(T)": 134.5}, {"member": "Zn(iPr)2", "ωB97M-V": 185.7, "PBE0-D3(BJ)": 180.5, "r²SCAN-D4": 167.1, "ωB97M(2)": 187.8, "CCSD(T)": 185.3}, {"member": "Se(iPr)2", "ωB97M-V": 255.3, "PBE0-D3(BJ)": 232.4, "r²SCAN-D4": 212.4, "ωB97M(2)": 255.3, "CCSD(T)": 242.2}], "agreement": {"margin": 4.0, "all methods": {"on_each_member's_sign": {"agree": 3, "disagree": 0}, "on_each_pair's_order": {"agree": 3, "disagree": 0}}, "PBE0-D3(BJ) against ωB97M-V": {"on_each_member's_sign": {"agree": 3, "disagree": 0}, "on_each_pair's_order": {"agree": 3, "disagree": 0}, "mean_difference": -12.2, "mean_absolute_difference_as_percent_of_the_mean_size": 6.4, "mean_absolute_difference_in_changes_between_members_as_percent_of_their_mean_size": 14.4}, "r²SCAN-D4 against ωB97M-V": {"on_each_member's_sign": {"agree": 3, "disagree": 0}, "on_each_pair's_order": {"agree": 3, "disagree": 0}, "mean_difference": -28.3, "mean_absolute_difference_as_percent_of_the_mean_size": 14.8, "mean_absolute_difference_in_changes_between_members_as_percent_of_their_mean_size": 19.8}, "ωB97M(2) against ωB97M-V": {"on_each_member's_sign": {"agree": 3, "disagree": 0}, "on_each_pair's_order": {"agree": 3, "disagree": 0}, "mean_difference": 2.87, "mean_absolute_difference_as_percent_of_the_mean_size": 1.5, "mean_absolute_difference_in_changes_between_members_as_percent_of_their_mean_size": 5.3}, "CCSD(T) against ωB97M-V": {"on_each_member's_sign": {"agree": 3, "disagree": 0}, "on_each_pair's_order": {"agree": 3, "disagree": 0}, "mean_difference": -3.83, "mean_absolute_difference_as_percent_of_the_mean_size": 2.7, "mean_absolute_difference_in_changes_between_members_as_percent_of_their_mean_size": 12.3}}}]}